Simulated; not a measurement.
{"material": "amorphous Ge₄₀Zn₃₇B₂₃ oxide", "family": "silicate glasses and oxynitrides", "design": {"base": "B", "second": "Ge", "second_percent": 40, "third": "Zn", "third_percent": 37, "fourth": null, "fourth_percent": 0, "nitrogen": 0}, "nominal_atomic_percent": {"B": 9.15, "Ge": 15.9, "O": 60.24, "Zn": 14.71}, "method": "One cell of this glass, which learned potentials quenched from the melt and DFT then relaxed. One cell's values scatter about the glass's. Springs kept the hot anions from pairing. So fast a quench leaves more disorder than a real glass has, and the composition may really crystallise or unmix. VASP then calculated the cells in r²SCAN+rVV10 at one k-point, without spin. A cell counts as relaxed if no force is over 0.15 eV/Å. A learned potential proposes how the ions follow a strain or a field, and directions in which it slides are pinned. That can leave one cell's modulus a fifth too high. The moduli are Voigt's averages, an upper bound. Neighbours are counted within 1.32 times the cation's usual distance to its three nearest anions, and their means are over the cations. The mean bond length averages each kind of bond's median. The formation energy is from the elements' crystals and molecules, whose runs had their own cutoff and k-meshes, with no correction. The electrons' responses are plain r²SCAN's. The spectrum is of independent electrons on a finer mesh, with the empty bands raised by HSE06's shift. Tauc's line is fitted where α is 30,000 to 200,000 per cm, and no gap is given where it ends well below the cells' lowest transitions. The index is at 633 nm, from ε∞ in a finite field, with that spectrum's dispersion.", "check_against_measurements": {"summary": "Against measurements on dense films and bulk glasses of oxides and oxynitrides, this method's mean error, and its root-mean-square error in a change, were: density 1% low and 5% (45 cases); Young's modulus 18% low and 21% (29 cases); index 1% high and 3% (34 cases); dielectric constant κ 3% low and 37% (76 cases); Tauc gap 13% low and 23% (31 cases, and 1 with no value). Over amorphous materials of all sorts, they were 1% high and 2% for 50 bond lengths, and 1% high and 13% for 53 coordination numbers. No formation energy or thermal conductivity was compared.", "properties": {"density": {"bar": "met", "least_change_taken_as_resolved": "12%"}, "Young's modulus": {"bar": "missed, with an error in a change of 21% (23% among films), against a bar of 11% and 64% for predicting no change", "least_change_taken_as_resolved": "26%"}, "refractive index": {"bar": "missed, with an error in a change of 4.1% among films, against a bar of 3.5% and 19% for predicting no change", "least_change_taken_as_resolved": "7%"}, "dielectric constant κ": {"bar": "missed, with an error in a change of 37% (45% among films), against a bar of 15% and 90% for predicting no change", "least_change_taken_as_resolved": "57%"}, "Tauc gap": {"bar": "missed, with an error in a change of 23%, against a bar of 9% and 39% for predicting no change", "least_change_taken_as_resolved": "26%"}, "mean bond length": {"bar": "missed, with an error in a change of 2.7% among films, against a bar of 2% and 22% for predicting no change", "least_change_taken_as_resolved": "4%"}, "mean coordination number": {"bar": "missed, with an error in a change of 13% (15% among films), against a bar of 10% and 69% for predicting no change", "least_change_taken_as_resolved": "17%"}}}, "atoms_in_the_cell": {"B": 8, "Ge": 16, "O": 59, "Zn": 15}, "density_g_per_cm3": 4.14, "youngs_modulus_gpa": 63.596, "mean_coordination": 4.0, "mean_bond_length_angstrom": 1.789, "formation_energy_ev_per_atom": -1.844, "static_dielectric_constant": 7.487, "refractive_index": 1.74, "bulk_modulus_gpa": 50.951, "shear_modulus_gpa": 24.612, "electronic_dielectric_constant": 2.958, "hse06_gap_between_levels_at_gamma_ev": 4.036, "failures": [], "structure_from_the_learned_potential": {"cubic_cell_side_angstrom": 10.873, "positions_angstrom": {"B": [[8.324, 5.133, 6.146], [4.901, 3.259, 5.18], [9.135, 5.295, 9.757], [9.075, 10.378, 0.604], [0.611, 5.179, 9.084], [0.166, 2.324, 5.913], [5.164, 10.418, 3.233], [0.941, 8.22, 5.531]], "Ge": [[8.505, 9.45, 8.936], [6.1, 10.699, 0.673], [6.484, 3.114, 3.073], [2.118, 3.064, 1.802], [6.852, 7.266, 7.606], [10.523, 9.905, 3.944], [0.124, 5.604, 1.181], [7.198, 2.789, 6.97], [10.623, 0.672, 8.071], [2.132, 3.377, 4.91], [1.817, 9.058, 8.16], [9.509, 6.975, 3.994], [6.276, 5.626, 10.124], [6.125, 0.896, 8.592], [1.811, 7.991, 0.067], [2.6, 9.81, 4.226]], "O": [[6.677, 2.583, 8.651], [4.918, 3.378, 3.809], [7.787, 7.394, 3.89], [0.718, 7.237, 1.188], [9.246, 0.163, 4.083], [1.442, 5.089, 8.048], [1.386, 1.793, 0.881], [1.09, 5.073, 10.392], [6.698, 5.89, 0.9], [2.385, 2.474, 3.435], [7.498, 4.55, 3.217], [3.916, 9.866, 3.098], [3.54, 8.998, 8.45], [9.645, 10.123, 7.837], [5.999, 8.403, 6.599], [4.967, 4.518, 9.867], [6.938, 10.242, 8.953], [9.455, 2.926, 1.797], [5.555, 0.417, 2.239], [4.669, 0.62, 7.686], [3.202, 10.454, 5.723], [2.126, 5.128, 4.998], [7.869, 0.112, 0.968], [9.183, 5.434, 5.146], [0.002, 7.14, 5.279], [1.238, 10.555, 3.301], [7.831, 5.14, 9.379], [6.017, 3.488, 5.897], [7.453, 1.924, 3.858], [1.092, 4.456, 2.099], [10.072, 8.466, 3.122], [5.736, 9.065, 0.407], [3.258, 7.014, 10.682], [10.146, 0.047, 1.241], [1.42, 10.834, 8.008], [5.004, 6.856, 3.84], [1.509, 2.343, 6.308], [2.094, 8.122, 4.475], [9.447, 5.282, 0.24], [7.299, 5.952, 6.572], [0.92, 8.244, 9.419], [5.48, 1.01, 10.353], [10.184, 1.633, 9.407], [0.042, 3.133, 4.82], [6.541, 2.946, 1.331], [0.394, 9.536, 5.491], [9.16, 9.39, 10.549], [3.718, 2.959, 5.778], [10.176, 1.555, 6.589], [5.81, 6.969, 9.021], [1.551, 7.952, 6.814], [8.514, 3.87, 6.699], [9.934, 5.771, 2.718], [5.991, 10.096, 4.281], [10.12, 5.358, 8.834], [3.488, 3.636, 0.916], [2.413, 9.531, 0.519], [8.331, 7.841, 8.324], [7.253, 1.042, 6.76]], "Zn": [[4.503, 8.404, 10.046], [3.264, 6.503, 4.269], [7.473, 0.329, 4.978], [6.171, 8.156, 4.657], [0.894, 5.859, 6.453], [3.009, 1.195, 6.859], [10.403, 2.062, 0.346], [6.513, 6.249, 2.818], [8.769, 1.261, 2.522], [5.087, 2.87, 0.09], [9.594, 3.999, 3.625], [1.297, 10.778, 1.293], [8.05, 4.309, 1.256], [3.147, 5.104, 10.488], [4.59, 9.666, 6.938]]}}, "structure_relaxed_by_dft": {"cubic_cell_side_angstrom": 10.837, "positions_angstrom": {"B": [[8.287, 5.123, 6.11], [4.877, 3.254, 5.204], [9.101, 5.286, 9.697], [9.072, 10.316, 0.616], [0.622, 5.163, 9.055], [0.134, 2.303, 5.888], [5.148, 10.398, 3.236], [0.934, 8.206, 5.503]], "Ge": [[8.498, 9.38, 8.925], [6.101, 10.648, 0.675], [6.446, 3.121, 3.073], [2.121, 3.052, 1.803], [6.828, 7.236, 7.578], [10.482, 9.891, 3.914], [0.12, 5.584, 1.18], [7.2, 2.789, 6.987], [10.572, 0.654, 8.034], [2.111, 3.358, 4.904], [1.812, 9.028, 8.137], [9.473, 6.959, 3.972], [6.237, 5.591, 10.06], [6.129, 0.879, 8.562], [1.82, 7.956, 0.067], [2.587, 9.797, 4.205]], "O": [[6.704, 2.568, 8.675], [4.89, 3.398, 3.829], [7.753, 7.402, 3.844], [0.744, 7.213, 1.211], [9.188, 0.166, 4.062], [1.484, 5.085, 8.041], [1.399, 1.796, 0.844], [1.078, 5.045, 10.374], [6.647, 5.865, 0.873], [2.381, 2.44, 3.434], [7.463, 4.558, 3.196], [3.894, 9.865, 3.067], [3.537, 8.963, 8.415], [9.629, 10.039, 7.804], [6.013, 8.409, 6.579], [4.94, 4.467, 9.78], [6.933, 10.182, 8.961], [9.418, 2.919, 1.778], [5.578, 0.424, 2.247], [4.656, 0.625, 7.671], [3.186, 10.437, 5.706], [2.115, 5.114, 4.985], [7.867, 0.112, 0.958], [9.138, 5.428, 5.106], [10.829, 7.126, 5.263], [1.231, 10.546, 3.276], [7.797, 5.122, 9.311], [5.995, 3.472, 5.927], [7.424, 1.951, 3.883], [1.087, 4.435, 2.117], [10.045, 8.445, 3.092], [5.735, 9.006, 0.44], [3.262, 6.975, 10.632], [10.142, 0.031, 1.249], [1.421, 10.808, 7.989], [4.969, 6.864, 3.799], [1.472, 2.333, 6.307], [2.084, 8.104, 4.446], [9.402, 5.285, 0.22], [7.239, 5.926, 6.522], [0.904, 8.208, 9.391], [5.457, 0.984, 10.322], [10.103, 1.602, 9.374], [0.03, 3.112, 4.789], [6.515, 2.923, 1.331], [0.389, 9.526, 5.469], [9.151, 9.311, 10.54], [3.691, 2.946, 5.789], [10.102, 1.525, 6.55], [5.767, 6.948, 8.978], [1.551, 7.927, 6.784], [8.509, 3.87, 6.681], [9.887, 5.758, 2.691], [5.946, 10.081, 4.309], [10.098, 5.343, 8.781], [3.499, 3.637, 0.931], [2.443, 9.503, 0.488], [8.321, 7.768, 8.311], [7.233, 1.031, 6.78]], "Zn": [[4.494, 8.397, 10.02], [3.241, 6.475, 4.239], [7.44, 0.34, 4.983], [6.153, 8.129, 4.646], [0.915, 5.865, 6.449], [2.981, 1.19, 6.878], [10.37, 2.051, 0.338], [6.475, 6.251, 2.779], [8.701, 1.269, 2.509], [5.067, 2.841, 0.077], [9.551, 3.982, 3.606], [1.321, 10.747, 1.266], [8.017, 4.302, 1.235], [3.139, 5.07, 10.425], [4.58, 9.642, 6.893]]}}, "run_times": ["melt and quench on the learned potential PET-MAD-S 1.6 (with VASP's single points, to correct its pressure), 5 runs (96 to 103 atoms): 4,909 to 8,941 s each on 4 vCPUs (AMD EPYC, Intel Xeon).", "r²SCAN+rVV10 relaxation in VASP, 6 runs (96 to 103 atoms): 582 to 2,426 s each on 16 vCPUs (AMD EPYC, Intel Xeon).", "r²SCAN response to a field in VASP, 4 runs (96 to 103 atoms): 2,448 to 2,994 s each on 16 vCPUs (AMD EPYC).", "r²SCAN+rVV10 force constants in VASP, 4 runs (96 to 103 atoms): 1,263 to 1,841 s each on 16 vCPUs (AMD EPYC).", "r²SCAN+rVV10 elastic constants in VASP, with no result: 3,491 s on 16 vCPUs (AMD EPYC).", "HSE06 levels in VASP, 4 runs (96 to 103 atoms): 240 to 437 s each on 16 vCPUs (AMD EPYC, Intel Xeon).", "r²SCAN optical spectrum in VASP, 4 runs (96 to 103 atoms): 709 to 1,954 s each on 16 vCPUs (AMD EPYC, Intel Xeon).", "melt and quench on the learned potential PET-MAD-S 1.6 (with VASP's single points, to correct its pressure) (98 atoms): 2,806 s on 16 vCPUs (AMD EPYC).", "r²SCAN+rVV10 elastic constants in VASP, 5 runs (96 to 103 atoms): 1,780 to 2,865 s each on 16 vCPUs (AMD EPYC, Intel Xeon)."]}